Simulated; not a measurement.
{"property": "capture of carriers at a defect's level", "host": "4H-SiC", "formula": "SiC", "space_group": "P6_3mc", "defect": "C on a site of Si next to an interstitial F", "symbol": "C_Si–F_i", "level": "(+1/0)", "lies_on": "the hexagonal site of Si", "series": ["Capture at the levels of C_Si–F_i in 4H-SiC", "Capture at the (+1/0) level of C_Si in 4H-SiC, alone and with a neighbouring defect", "Capture at the (+1/0) level of F_i in 4H-SiC, alone and with a neighbouring defect"], "method": "Every value is calculated by DFT, and not measured, in our plane-wave PAW DFT code. Each is under its method's name: the screened hybrid HSE06; DD-r²SCAN, which is r²SCAN with a share of 1/ε∞ = 0.151 of unscreened exact exchange; the middle-range hybrid HISS; or plain r²SCAN, whose gap is too narrow. The cell has 160 sites, on r²SCAN's lattice, with a shifted 2×2×2 k-mesh and smooth cutoffs centred on 510 eV (HSE06 and HISS) and 570 eV (DD-r²SCAN and r²SCAN). Each charge's start came from a search of many sites, shapes and spins in r²SCAN and HSE06, on an earlier build. HSE06 relaxed those starts. To find two states that a downhill path joins, one charge's structure is then given the other charge and relaxed. Each method relaxed both states at those spins, and followed each along the line through the minima, with closed shells kept unpolarised. Lower electronic states were searched for at both minima's structures, and not at the other points. The points take a looser SCF tolerance than the default, which moved a test's energy by under 0.2 meV. Where the carrier leaves its orbital on the defect, the difference of the two curves is extended as a straight line. Levels have Kumagai and Oba's correction (Phys. Rev. B 89, 195205), and count from that method's own band edges. The ions beyond the cell are added, as a second vibration that a point charge displaces, to the relaxation energies, Huang–Rhys factors, light, barriers and cross-sections. Cross-sections follow Alkauskas, Yan and Van de Walle (Phys. Rev. B 90, 075202), on each method's anharmonic curves. All take HSE06's electron–phonon coupling with the bands within 26 meV of the edge, uncorrected for the cell's charge, and a point charge's Sommerfeld factor at HSE06's harmonic mean mass. That analysis is by our own code. There is no spin–orbit coupling, dispersion term, vibrational entropy or narrowing of the gap by vibrations.", "lab_check": {"result": "This kind missed most of the marks that were set before it was compared with measurements. Only its levels passed. The figures are HSE06's, mostly for Si, Ge and GaN, and no gate oxide or silicon nitride was checked.", "levels": "Passed in HSE06 and DD-r²SCAN, and missed in the other two. 55 of 57 were found, and missed by 0.13 eV on average (10% of the gap), and by up to 0.67. DD-r²SCAN's missed by 0.13, HISS's by 0.18 and r²SCAN's by 0.28. Differences within a host missed by 0.14 eV, which is 90% of their mean size, though those over 0.2 eV had the right sign in 93% of pairs. The only three in oxides (Ga₂O₃ and ZnO) were all about 0.4 eV too shallow (34 to 71% of their depth). HSE06's gaps of GaN and AlN are 8% too narrow, and the other hybrids' 5 to 16% too wide. Oxides' gaps may be further off.", "relaxation_energies": "Missed. 20 were too large by 0.17 eV on average (53% of the measured mean), as an offset and not a factor, and the other hybrids' were larger still. In GaN about 0.07 eV of that comes from how the measured ones are defined. Changes within a host were good to 28%, and those over 0.1 eV had the right sign in 96% of pairs. Ten phonon energies were 37% too low, largely as they leave out the ions beyond the cell.", "light": "Missed. All 16 energies were too low, by 0.45 eV on average (17%; DD-r²SCAN's missed by 12% and HISS's by 11%) and by up to 1.3 in ZnO, though changes over 0.2 eV within a host all had the right sign. Ten widths in GaN were within 11% on average, but their order was unreliable.", "cross_sections": "Missed badly. 30 of 44 got a value. The 16 that release under three times their relaxation energy were off by a median factor of 10, and by up to 10⁵. The other 14 were off by a median factor of about 6,000, and by up to 10¹⁰ or more, nearly all too low, as were all 7 at attractive centres.", "barriers": "Missed. The cross-sections' own had a value for only 11, which missed by 0.02 eV on average, or as much as their size. Of the 16 classical barriers on the curves, 8 were under 0.1 eV, and the rest were 0.12 to 2.3 eV. So a high barrier or a small cross-section here doesn't show that the real capture is slow."}, "known_error": "A random sample, of 69 levels of 25 defects, was repeated in HSE06 in a cell about twice as large, at one k-point. In gaps over 2 eV the levels moved by 0.3% of the gap on average, the relaxation energies by 1.5% of their mean and the barriers by 5% of theirs. In narrower gaps those were 1.3%, 7% and 27%, the last mostly in a few cases. Cross-sections typically moved under twofold, but at worst by over 10⁵ (in Ge). By the later, fuller set of those repeats, about one in nine distances between the minima, and one in seven Huang–Rhys factors, moved by 10% or more. Searching 26 crossings in all coordinates changed their barriers by about 20% of their mean, and lowered 5 by over 0.1 eV. In a small cell, VASP's HSE06 repeated 172 sums of the two relaxation energies to 0.3% of their mean in the wider gaps, and to 0.5% in the narrower. In one more it ended in another electronic state, and was 55% higher. A barrier that rests on an extended curve is rough. Searching 61 defects again, with three times the random moves, found a lower state at 7 of their 183 stable charges (4%).", "definitions": "Q is the mass-weighted distance along the straight line from the higher charge's minimum (x = 0) to the lower's (x = 1). A charge's relaxation energy is its energy at the other's structure above its own minimum. Its phonon energy is from the cell's curvature along Q about that minimum, and its Huang–Rhys factor counts the phonons in its relaxation. A barrier on the curves is the least classical energy at which the two states meet, with the carrier at its band's edge. Tunnelling or a crossing off the line can make a real activation energy far lower, and a repulsive centre's field adds to it. Marcus's is (released − λ)²/4λ, for the mean relaxation energy λ, where the two are within twofold. A capture is inverted if it releases more than the final charge's relaxation energy. Light's energies are vertical ones, between the level and that band's edge. They're given where they lie in the gap and both charges keep the carrier on the defect, and don't show that it glows. A width is at half height, for a Gaussian. It takes one vibration along the line for all those in the cell, and so is narrower than they would give wherever soft and stiff ones both take part. A cross-section is for direct capture by many phonons alone, into one final structure, and is the coefficient over √(3kT/m), with the density-of-states mass. It leaves out capture through excited or hydrogen-like states, other vibrations, Auger capture and light, so a real one can be far larger. The carrier is taken to be in its band, though many oxides trap holes by themselves. A host's atom between the sites, with an empty site beside it, has sometimes just swung aside by about 1 Å, with its bonds whole. A small v is a vacancy.", "notes_with_values_in_HSE06_unless_they_name_another_method": ["Some of these results are doubtful; see the notes after them."], "band_gap_eV": {"HSE06": 3.14, "DD-r²SCAN": 3.5, "HISS": 3.68, "r²SCAN": 2.61}, "level_above_valence_band_eV": {"HSE06": 1.87, "DD-r²SCAN": 1.92, "HISS": 2.09, "r²SCAN": 1.44}, "distance_between_the_minima_u½Å": {"HSE06": 1.16, "DD-r²SCAN": 1.16, "HISS": 1.28, "r²SCAN": 1.06}, "longest_move_of_an_atom_Å": {"HSE06": 0.18, "DD-r²SCAN": 0.18, "HISS": 0.2, "r²SCAN": 0.17}, "part_of_each_relaxation_energy_from_ions_beyond_the_cell_eV": 0.09, "states": [{"charge": 1, "net_spin_μB": 0, "structure_in_HSE06": "One C lies between the sites, with 2 C at 1.45 to 1.67 Å and 2 Si at 2.11 Å. One F lies 0.85 Å from a 4-fold site of C, with 1 Si at 1.62 Å. One C lies 0.34 Å from a 4-fold site of Si, with 3 C at 1.45 to 1.53 Å.", "relaxation_energy_eV": {"HSE06": 0.58, "DD-r²SCAN": 0.6, "HISS": 0.65, "r²SCAN": 0.54}, "phonon_energy_meV": {"HSE06": 50, "DD-r²SCAN": 51, "HISS": 46, "r²SCAN": 54}, "Huang_Rhys_factor": {"HSE06": 11.0, "DD-r²SCAN": 11.0, "HISS": 13.0, "r²SCAN": 9.1}}, {"charge": 0, "net_spin_μB": 1, "structure_in_HSE06": "One C lies between the sites, with 2 C at 1.48 to 1.61 Å and 2 Si at 2.13 Å. One F lies 0.85 Å from a 4-fold site of C, with 1 Si at 1.62 Å. One C lies 0.48 Å from a 4-fold site of Si, with 3 C at 1.48 to 1.55 Å.", "relaxation_energy_eV": {"HSE06": 0.65, "DD-r²SCAN": 0.68, "HISS": 0.82, "r²SCAN": 0.57}, "phonon_energy_meV": {"HSE06": 63, "DD-r²SCAN": 64, "HISS": 65, "r²SCAN": 63}, "Huang_Rhys_factor": {"HSE06": 9.7, "DD-r²SCAN": 9.9, "HISS": 12.0, "r²SCAN": 8.4}}], "electron_capture": {"reaction": "C_Si–F_i(+1) + e⁻ → C_Si–F_i(0)", "centre": "attractive", "energy_released_eV": {"HSE06": 1.27, "DD-r²SCAN": 1.58, "HISS": 1.59, "r²SCAN": 1.16}, "barrier_rests_on_an_extended_curve_in": "DD-r²SCAN and HISS", "Marcus's_barrier_eV": {"HSE06": 0.17, "DD-r²SCAN": 0.35, "HISS": 0.25, "r²SCAN": 0.17}, "emitted_light_eV": {"HSE06": 0.62, "DD-r²SCAN": 0.9, "HISS": 0.77, "r²SCAN": 0.59}, "its_width_at_0_K_eV": {"DD-r²SCAN": 0.51, "HISS": 0.57, "r²SCAN": 0.46}, "absorbed_light_that_frees_the_carrier_eV": {"HSE06": 1.85, "DD-r²SCAN": 2.18, "HISS": 2.24, "r²SCAN": 1.7}, "doubts_on_the_cross_section": "An attractive centre often captures much faster through its hydrogen-like states.", "direct_multiphonon_cross_section_at_300_K_cm²": {"HSE06": 1.7e-15, "DD-r²SCAN": 1.2e-16, "HISS": 1.7e-15, "r²SCAN": 1.2e-15}, "its_range_among_the_hybrids_in_decades": 1.2, "in_HSE06": {"coupling_eV_per_u½Å": 0.031, "coupling_taken_at": "C_Si–F_i(0)", "Sommerfeld_factor_at_300_K": 9.5, "coefficient_at_300_K_cm³_per_s": 3.3e-08, "cross_section_cm²": {"150 K": 2e-15, "450 K": 1.9e-15}, "its_activation_energy_near_300_K_eV": 0.0}}, "hole_capture": {"reaction": "C_Si–F_i(0) + h⁺ → C_Si–F_i(+1)", "centre": "neutral", "energy_released_eV": {"HSE06": 1.87, "DD-r²SCAN": 1.92, "HISS": 2.09, "r²SCAN": 1.44}, "Marcus's_barrier_eV": {"HSE06": 0.64, "DD-r²SCAN": 0.64, "HISS": 0.63, "r²SCAN": 0.35}, "emitted_light_eV": {"HSE06": 1.29, "DD-r²SCAN": 1.32, "HISS": 1.44, "r²SCAN": 0.9}, "its_width_at_0_K_eV": {"HSE06": 0.46, "DD-r²SCAN": 0.47, "HISS": 0.48, "r²SCAN": 0.45}, "absorbed_light_that_frees_the_carrier_eV": {"HSE06": 2.52, "DD-r²SCAN": 2.6, "HISS": 2.92, "r²SCAN": 2.01}, "doubts_on_the_cross_section": "In HSE06 the capture releases over three times its relaxation energy, where one vibration gives far too little, and other routes usually take over.", "direct_multiphonon_cross_section_at_300_K_cm²": {"HSE06": 6e-20, "DD-r²SCAN": 5.3e-20, "HISS": 1.1e-20, "r²SCAN": 9.1e-18}, "its_range_among_the_hybrids_in_decades": 0.7, "in_HSE06": {"coupling_eV_per_u½Å": 0.035, "coupling_taken_at": "C_Si–F_i(+1)", "Sommerfeld_factor_at_300_K": 1.0, "coefficient_at_300_K_cm³_per_s": 5.5e-13, "cross_section_cm²": {"150 K": 4.4e-20, "450 K": 1.4e-19}, "its_activation_energy_near_300_K_eV": 0.04}}, "agreement_between_methods": {"the_level_lies": {"in the gap's upper half": "HSE06, DD-r²SCAN, HISS and r²SCAN"}, "the_lower_barrier_on_the_curves_is": {"the electron's": "HSE06, DD-r²SCAN, HISS and r²SCAN"}, "the_electron's_capture_is": {"inverted": "HSE06, DD-r²SCAN, HISS and r²SCAN"}, "the_hole's_capture_is": {"inverted": "HSE06, DD-r²SCAN, HISS and r²SCAN"}, "range_of_λ_among_the_hybrids_as_percent_of_its_mean": 18}, "atoms_in_HSE06": {"orbital_that_takes_the_carrier": "By Löwdin's projections at x = 0.5 and one k-point, which can make like atoms differ, it has 51% on C1 (mostly p) and 8% on C5 (mostly p), and 4% on the half of the atoms that is furthest from the defect.", "bonds_and_near_distances_that_change_most_Å_from_+1_to_0": ["C2–C5 1.672 → 1.611", "Si4–C5 1.890 → 1.833", "Si5–C3 1.942 → 1.889", "Si6–C4 1.945 → 1.891", "Si2–C7 1.980 → 2.014", "C8–Si3 1.979 → 2.012"], "columns": "atom | place at x = 0, in Å from the defect's middle | move to x = 1, in Å | moments at x = 0 and 1, in μB | Bader charges likewise", "nearest_atoms": ["C1 | -1.05 -0.61 0.16 | 0.01 0.01 -0.18 | 0.00 0.47 | 0.04 -0.06", "F1 | 0.99 0.58 -1.00 | 0.04 0.02 0.02 | 0.00 0.02 | -0.94 -0.95", "C3 | -0.93 -2.09 -0.22 | 0.00 -0.04 -0.06 | 0.00 0.04 | -1.95 -2.08", "C4 | -2.27 0.24 -0.22 | -0.04 0.02 -0.06 | 0.00 0.04 | -1.95 -2.08", "Si1 | 0.73 0.42 -2.59 | -0.01 -0.01 0.03 | 0.00 0.02 | 3.00 3.00", "C5 | -0.70 -0.41 2.26 | 0.06 0.03 0.06 | 0.00 0.05 | -2.02 -2.13", "Si2 | 0.55 2.07 0.59 | -0.02 -0.05 0.01 | 0.00 0.01 | 2.76 2.71", "Si3 | 2.07 -0.56 0.60 | -0.05 0.01 0.01 | 0.00 0.01 | 2.76 2.70", "Si4 | 0.78 0.45 3.05 | 0.01 0.00 0.05 | 0.00 0.01 | 2.88 2.89", "C6 | 2.29 1.32 -2.90 | -0.01 -0.01 0.00 | 0.00 0.00 | -2.87 -2.87", "C7 | 2.14 2.96 -0.19 | -0.01 0.00 0.01 | 0.00 0.00 | -2.76 -2.75", "C8 | 3.63 0.37 -0.19 | -0.01 0.00 0.01 | 0.00 0.00 | -2.76 -2.75", "Si5 | -0.87 -2.23 -2.15 | 0.00 -0.02 0.00 | 0.00 0.04 | 2.85 2.86", "Si6 | -2.37 0.36 -2.16 | -0.01 0.01 -0.01 | 0.00 0.04 | 2.85 2.86"]}, "curves_in_HSE06": {"columns": "x | Q in u½Å | the cell's energy in eV above its own minimum, of C_Si–F_i(+1) | of C_Si–F_i(0). Brackets mark a point that the curve leaves out, as one charge's electrons are changing their state there or before it, and a dash one that wasn't obtained.", "points": ["-2.88 | -3.33 | 2.794 | –", "-2.27 | -2.63 | 1.512 | –", "-1.35 | -1.57 | 0.542 | (1.865)", "-0.57 | -0.66 | 0.112 | 1.220", "0.00 | 0.00 | 0.000 | 0.566", "0.25 | 0.29 | 0.026 | 0.331", "0.50 | 0.58 | 0.111 | 0.152", "0.75 | 0.87 | 0.263 | 0.039", "1.00 | 1.16 | 0.490 | 0.000", "1.48 | 1.71 | 1.146 | 0.152", "1.94 | 2.25 | 2.084 | 0.610", "2.41 | 2.79 | 3.326 | 1.404", "2.90 | 3.37 | (4.882) | 2.596"]}, "host_crystal": {"primitive_cell_Å": ["3.0779 0.0000 0.0000", "-1.5390 2.6655 0.0000", "0.0000 0.0000 10.0772"], "supercell_matrix": [[0, 4, 0], [2, -1, -1], [-5, -2, 0]], "nearest_image_Å": 12.3, "means_over_directions_in_r²SCAN": {"optical_permittivity": 6.64, "static_permittivity": 10.0, "mean_longitudinal_optical_phonon_meV": 121}, "masses_of_one_band_and_valley_in_HSE06": {"electron": {"density_of_states": 0.35, "harmonic_mean": 0.34}, "hole": {"density_of_states": 1.6, "harmonic_mean": 0.68}}}, "notes_on_the_results": {"notes_with_values_in_HSE06_unless_they_name_another_method": ["C_Si–F_i(0) is never the lowest charge (a negative U), by at least 0.22 eV: +1 and -1 are equal at 1.65 eV from the valence band's edge, though their lowest states and its own aren't all on one kind of site."]}, "run_times": ["HSE06 relaxation and search for lower electronic states in our DFT code, 3 runs (161 atoms): 26 to 34 s each on one H100.", "HSE06 in our DFT code: both charges' relaxations, the points of both curves, and the searches for lower electronic states (161 atoms): 207 s on one H100.", "HSE06 relaxation of the perfect supercell, and band edges in the primitive cell, in our DFT code (160 atoms): 17 s on one H200.", "HSE06 electron–phonon couplings with the band edges in our DFT code (161 atoms): 152 s on one H100.", "DD-r²SCAN in our DFT code: both charges' relaxations, the points of both curves, and the searches for lower electronic states (161 atoms): 294 s on one H100.", "DD-r²SCAN relaxation of the perfect supercell, and band edges in the primitive cell, in our DFT code (160 atoms): 17 s on one H200.", "HISS in our DFT code: both charges' relaxations, the points of both curves, and the searches for lower electronic states (161 atoms): 313 s on one H100.", "HISS relaxation of the perfect supercell, and band edges in the primitive cell, in our DFT code (160 atoms): 24 s on one H200.", "r²SCAN in our DFT code: both charges' relaxations, the points of both curves, and the searches for lower electronic states (161 atoms): 1,394 s on 32 vCPUs (AMD EPYC 9755).", "r²SCAN relaxation of the perfect supercell, and band edges in the primitive cell, in our DFT code (160 atoms): 28 s on 32 vCPUs (AMD EPYC)."]}